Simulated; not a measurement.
{"formula": "YHfPt", "space_group": "P4/nmm", "property": "Bader charges", "method": {"name": "r²SCAN, with Bader's analysis of the density", "program": "our DFT code", "known_error": "In our tests on over 100 crystals, our DFT code's and VASP's mean charges of an element differed by 0.01 e in the median, and by about 0.3 e at most, in perchlorates, where our DFT code's match a calculation with all the electrons."}, "notes": ["A Bader charge is not an oxidation state: in a salt it's usually smaller, and in an alloy it also counts how the atoms share the space.", "Our own script averages the atoms' charges, and gives any maximum of the density on a bond between two like atoms of a non-metal or metalloid to those atoms.", "Electrons between the atoms, as in an electride, count as an atom's unless the density has a maximum there.", "The values leave out spin–orbit coupling."], "caution": "The crystal's structure or ground state is in some doubt; see the notes after the results.", "values": {"mean_charges_e": {"Y": 1.58, "Hf": 1.47, "Pt": -3.05}, "mean_basin_volumes_Å3": {"Y": 18.4, "Hf": 15.4, "Pt": 37.6}}, "structure": {"origin_choice": 2, "cell": {"a": 4.597, "c": 6.754}, "sites": [["Y", "2c", 0.25, 0.25, 0.3723], ["Hf", "2a", 0.75, 0.25, 0], ["Pt", "2c", 0.25, 0.25, 0.793]], "relaxed_in": "r²SCAN", "starting_structure": "a calculated one from the Alexandria database"}, "ground_state": {"method": "r²SCAN", "program": "our DFT code", "energy_above_hull_meV_per_atom": 36, "magnetic_order": "none"}, "notes_on_the_results": {"notes": ["The remaining notes are on the crystal's structure and ground state.", "The crystal lies 36 meV per atom above another structure of this formula, one built by analogy with a form of YPtAl, in space group Pnma."]}, "run_times": {"this_property": ["Our DFT code, r²SCAN single point with Bader charges (6 atoms, 640 k-points): 20 s on 4 vCPUs (AMD EPYC)."]}}